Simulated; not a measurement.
{"formula": "La7PtBr12", "space_group": "R-3", "property": "plasma frequency and Fermi velocity", "method": {"name": "r²SCAN+rVV10", "program": "The DFT code and BoltzTraP2 26.3.1", "known_error": "In our tests on 28 metals, its plasma frequencies missed the measured ones by 13% in the median and were mostly too high, most of all in the magnets Fe and FeSn, at 1.7 and 2.6 times the measured."}, "notes": ["BoltzTraP2 interpolated the bands from 154 irreducible k-points. The sums over the Fermi surface are at 300 K, without spin–orbit coupling. The plasma frequency is Drude's, unscreened. All electrons are taken to have one mean free path λ, which isn't calculated. Correlations that make electrons heavier are left out."], "caution": "Some of these results are doubtful; see the notes after them.", "values": {"plasma_frequency_eV": 1.04, "rms_fermi_velocity_1e5_m_per_s": 2.75, "resistivity_times_mean_free_path_1e-16_ohm_m2": 128, "lowest_plasma_frequency_eV": 0.26, "highest_plasma_frequency_eV": 1.77, "resistivity_times_mean_free_path_along_best_axis_1e-16_ohm_m2": 45.2, "resistivity_times_mean_free_path_along_worst_axis_1e-16_ohm_m2": null}, "structure": {"cell": {"a": 15.465, "c": 10.116}, "sites": [["La", "3a", 0, 0, 0], ["La", "18f", 0.0434, 0.1672, 0.3327], ["Pt", "3b", 0, 0, 0.5], ["Br", "18f", 0.0282, 0.5908, 0.1604], ["Br", "18f", 0.0497, 0.1897, 0.8505]], "relaxed_in": "r²SCAN+rVV10", "starting_structure": "a calculated one from the Alexandria database"}, "ground_state": {"method": "r²SCAN+rVV10", "program": "dft", "energy_above_hull_meV_per_atom": 44, "magnetic_order": "none"}, "notes_on_the_results": {"notes": ["The plasma frequency is 0.26 eV in the ab plane and 1.77 along c, with a root mean square of 1.04. On their own k-mesh, these sums have 0.19 states per eV and atom at the Fermi level.", "The resistivity times λ is 1600 × 10⁻¹⁶ Ω m² in the ab plane and 45.2 along c, with a harmonic mean of 128. A product of over 999 isn't given as a value, since it is only rough, and the k-mesh's noise can make it far too low.", "Its free electrons move almost only along one direction. Such a metal often opens a gap by a Peierls distortion, which needs a larger cell or less symmetry than the relaxation allows."]}, "run_times": {"this_property": ["r²SCAN+rVV10 single point with band energies, 5 runs (20 atoms, 4×4×4 k-mesh): from 18 s (bands at 23 k-points) to 2.3 min (bands at 320 k-points) on 16 vCPUs (Intel Xeon), summing to 6.4 min.", "BoltzTraP2, band interpolation and Boltzmann transport, 3 runs (20 atoms, 7 bands): from 2 s (23 irreducible k-points) to 2 s (154 irreducible k-points) on 4 vCPUs (AMD EPYC), summing to 6 s.", "Together these used 1.7 vCPU-hours."]}}